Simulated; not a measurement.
{"formula": "La2IrPt3Si4", "space_group": "P-4m2", "property": "Mössbauer parameters", "of": {"nucleus": "193Ir"}, "method": {"name": "r²SCAN", "program": "dft", "known_error": "These runs use's own PAW data, which differ from the ground state's."}, "notes": ["Spin–orbit coupling is left out, which can move the gradients at and beside Ir and Pt. In our tests it moved some heavy elements' by next to nothing, and Bi's in Bi₂Se₃ by over half."], "values": {"sites": {"Ir": {"isomer_shift_mm_per_s": -0.2, "quadrupole_splitting_mm_per_s": -2.69, "Vzz_1e21_V_per_m2": -17.5, "asymmetry": 0, "Vzz_axis": "along c"}}}, "structure": {"cell": {"a": 4.231, "c": 10.061}, "sites": [["La", "2g", 0, 0.5, 0.2564], ["Ir", "1a", 0, 0, 0], ["Pt", "1b", 0.5, 0.5, 0], ["Pt", "2g", 0, 0.5, 0.6219], ["Si", "1c", 0.5, 0.5, 0.5], ["Si", "1d", 0, 0, 0.5], ["Si", "2g", 0, 0.5, 0.8702]], "relaxed_in": "r²SCAN", "starting_structure": "a calculated one from the Alexandria database"}, "ground_state": {"method": "r²SCAN", "program": "dft", "energy_above_hull_meV_per_atom": 21, "magnetic_order": "none"}, "notes_on_the_results": {"notes": ["The parameters are for atoms at rest. Velocities are for the γ ray of 73 keV. The splitting has the sign of eQVzz, for the ground level's tabulated quadrupole moment Q of +751 mb (Stone, IAEA, INDC(NDS)-0833, 2021).", "By Löwdin's projections in the DFT code, Ir's d orbitals hold 8.07 electrons, and dxy + dx²−y² − (dxz + dyz)/2 − dz² is −0.16, with z along the axis of Vzz. These counts move charge from anions to cations, so they compare only between sites with like neighbours, and to about 0.03 electron. A positive imbalance makes Vzz more positive, but uneven p orbitals, which aren't counted, often outweigh it.", "The isomer shift is against Ir metal, from the density at the nucleus by a straight line that is fitted to the measured shifts of 7 sites. So few sites make the known error itself unsure, and five of them are complex ions, which we calculated in salts of our own choice."]}, "run_times": {"this_property": ["r²SCAN single point with electric field gradients (10 atoms, 2,250 k-points): 1.8 min on 4 vCPUs (Intel Xeon).", "r²SCAN single point with electric field gradients on a coarser k-mesh as a check (10 atoms, 1,024 k-points): 74 s on 4 vCPUs (Intel Xeon).", "r²SCAN single point (10 atoms, 486 k-points): 20 s on 4 vCPUs (AMD EPYC).", "Together these used 13 vCPU-minutes."]}}